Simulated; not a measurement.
{"formula": "SrScSi4N7", "space_group": "P6_3mc", "property": "band gap", "method": {"name": "HSE06, without phonons or spin–orbit coupling, but for the values that name the coupling", "program": "dft"}, "structure": {"cell": {"a": 5.898, "c": 9.603}, "sites": [["Sr", "2b", "1/3", "2/3", 0], ["Sc", "2b", "1/3", "2/3", 0.3727], ["Si", "2a", 0, 0, 0.4463], ["Si", "6c", 0.1736, 0.8264, 0.6826], ["N", "2a", 0, 0, 0.2546], ["N", "6c", 0.1572, 0.8428, 0.5051], ["N", "6c", 0.4921, 0.5079, 0.7393]], "relaxed_in": "r²SCAN", "starting_structure": "a calculated one from the Materials Cloud three-dimensional crystals database, as copied in the data set Massive Atomic Diversity"}, "values": {"band_gap_eV": 4.34, "gap_type": "indirect", "valence_top_at": "M", "conduction_bottom_at": "Γ", "least_direct_gap_eV": 4.47, "least_direct_gap_at": "Γ", "band_gap_with_spin_orbit_eV": 4.34}, "ground_state": {"method": "r²SCAN", "program": "dft", "energy_above_hull_meV_per_atom": 0, "band_gap_eV": 3.56, "magnetic_order": "none"}, "notes_on_the_results": {"notes": ["Spin–orbit coupling doesn't change the gap in r²SCAN on this structure, and so is taken not to change HSE06's."], "on_the_method": {"known_error": "In our tests on crystals other than halides to which it gave 4 to 6 eV, HSE06 missed 14 measured band gaps by 0.4 eV on average, nearly always too narrow, and 28 edges of absorption by as much, either way."}}, "run_times": {"this_property": ["HSE06 single point (26 atoms, 32 k-points): 29 s on 16 vCPUs (Intel Xeon).", "r²SCAN+SOC single point with band energies (26 atoms, 48 k-points, with a search for the band edges): 2.4 min on 16 vCPUs (AMD EPYC).", "Together these used 46 vCPU-minutes.", "Of these, the runs added for a study of the band edges with spin–orbit coupling used 38 vCPU-minutes."]}}